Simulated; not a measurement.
{"formula": "Ni2TiAl", "space_group": "Fm-3m", "property": "formation and cohesive energy", "units": {"formation energy": "eV per atom", "cohesive energy": "eV per atom"}, "notes": ["These energies are for 0 K, without zero-point motion, and without spin–orbit coupling unless their method names it.", "The starting structure is a calculated one from the Materials Project, with 4 atoms in the primitive cell.", "Each ground state has the lowest of a few collinear magnetic orders, which needn't be the real crystal's.", "A method without structure_from relaxed the crystal itself. Its time sums all of its runs on this crystal, with any search of magnetic orders. A method with structure_from starts from that ground state, whose runs its time leaves out, and so does one with relaxed_again_from, which then relaxes the crystal by its own method. Runs on elements and free atoms, which many crystals share, are mostly left out too. Machines differ, so like runs' times can differ severalfold. K-points are counted before symmetry."], "notes_on_several_methods": [{"methods": ["B3LYP", "HSE06", "HSE06+D3", "HSEsol", "PBE0", "r²SCAN0", "r²SCANh"], "note": "Elemental Ni's magnetic order and energy are in doubt, since its d orbitals have several states. In our tests in HSE06, a ferromagnet of lower symmetry lay 0.05 eV per atom below the cubic one that was compared."}], "calculated": {"learned potentials": [{"method": "MACE-MPA-0 (a learned potential that was trained on PBE), at its own relaxed structure and not DFT's", "program": "UPET 0.3.1; MACE 0.3.16; ASE 3.30", "values": {"formation energy": -0.617}, "vCPU_hours": 0.71, "longest_run": "The learned potentials MACE-MPA-0, PET-MAD, PET-OMat and PET-OMATPES, relaxation in each (40 atoms): 49 s on 4 vCPUs (AMD EPYC)", "time_is_shared_with": ["PET-OMATPES", "PET-OMat"]}, {"method": "PET-OMat (a learned potential that was trained on PBE), at its own relaxed structure and not DFT's", "program": "UPET 0.3.1; MACE 0.3.16; ASE 3.30", "values": {"formation energy": -0.627}, "vCPU_hours": 0.71, "longest_run": "The learned potentials MACE-MPA-0, PET-MAD, PET-OMat and PET-OMATPES, relaxation in each (40 atoms): 49 s on 4 vCPUs (AMD EPYC)", "time_is_shared_with": ["PET-OMATPES", "MACE-MPA-0"]}, {"method": "PET-OMATPES (a learned potential that was trained on r²SCAN), at its own relaxed structure and not DFT's", "program": "UPET 0.3.1; MACE 0.3.16; ASE 3.30", "values": {"formation energy": -0.634}, "vCPU_hours": 0.71, "longest_run": "The learned potentials MACE-MPA-0, PET-MAD, PET-OMat and PET-OMATPES, relaxation in each (40 atoms): 49 s on 4 vCPUs (AMD EPYC)", "time_is_shared_with": ["PET-OMat", "MACE-MPA-0"]}], "the local density approximation": [{"method": "LDA", "program": "our DFT code", "notes": ["Its PAW files were made for PBE, and in tests two programs' LDA formation energies typically differed by 0.01 eV per atom, and by 0.02 in oxides."], "values": {"formation energy": -0.659}, "magnetic_order": "none", "vCPU_hours": 0.12, "longest_run": "Our DFT code, LDA relaxation (4 atoms, 16×16×16 k-mesh, 4 steps): 11 s on 4 vCPUs (Intel Xeon)"}], "GGAs": [{"method": "AM05", "program": "VASP 6.6.1", "values": {"formation energy": -0.634}, "magnetic_order": "none"}, {"method": "BLYP", "program": "our DFT code", "values": {"formation energy": -0.629}, "magnetic_order": "none", "vCPU_hours": 0.15, "longest_run": "Our DFT code, BLYP relaxation (4 atoms, 16×16×16 k-mesh, 4 steps): 13 s on 4 vCPUs (Intel Xeon)"}, {"method": "PBE", "program": "VASP 6.6.1", "values": {"formation energy": -0.627}, "magnetic_order": "none"}, {"method": "PBE", "program": "our DFT code", "values": {"formation energy": -0.625}, "magnetic_order": "none", "vCPU_hours": 0.14, "longest_run": "Our DFT code, PBE single point (8 atoms, 432 k-points, spin-polarised, light settings): 11 s on 4 vCPUs (Intel Xeon)"}, {"method": "PBEsol", "program": "our DFT code", "values": {"formation energy": -0.636}, "magnetic_order": "none", "vCPU_hours": 0.13, "longest_run": "Our DFT code, PBEsol single point (8 atoms, 432 k-points, spin-polarised, light settings): 12 s on 4 vCPUs (Intel Xeon)"}, {"method": "PBEsol", "program": "VASP 6.6.1", "values": {"formation energy": -0.638}, "magnetic_order": "none"}, {"method": "revPBE", "program": "our DFT code", "values": {"formation energy": -0.614}, "magnetic_order": "none", "vCPU_hours": 0.14, "longest_run": "Our DFT code, revPBE single point (8 atoms, 432 k-points, spin-polarised, light settings): 12 s on 4 vCPUs (Intel Xeon)"}, {"method": "RPBE", "program": "our DFT code", "values": {"formation energy": -0.609}, "magnetic_order": "none", "vCPU_hours": 0.17, "longest_run": "Our DFT code, RPBE single point (8 atoms, 432 k-points, spin-polarised, light settings): 14 s on 4 vCPUs (Intel Xeon)"}], "GGAs with dispersion forces": [{"method": "BEEF-vdW", "program": "VASP 6.6.1", "values": {"formation energy": -0.621}, "magnetic_order": "none"}, {"method": "optB86b-vdW", "program": "VASP 6.6.1", "values": {"formation energy": -0.635}, "magnetic_order": "none"}, {"method": "optB88-vdW", "program": "VASP 6.6.1", "values": {"formation energy": -0.642}, "magnetic_order": "none"}, {"method": "PBE+D3", "program": "our DFT code", "values": {"formation energy": -0.651}, "magnetic_order": "none", "vCPU_hours": 0.12, "longest_run": "Our DFT code, PBE+D3 single point (8 atoms, 432 k-points, spin-polarised, light settings): 12 s on 4 vCPUs (Intel Xeon)"}, {"method": "rev-vdW-DF2", "program": "VASP 6.6.1", "values": {"formation energy": -0.639}, "magnetic_order": "none"}, {"method": "revPBE+D3", "program": "our DFT code", "values": {"formation energy": -0.664}, "magnetic_order": "none", "vCPU_hours": 0.13, "longest_run": "Our DFT code, revPBE+D3 single point (8 atoms, 432 k-points, spin-polarised, light settings): 11 s on 4 vCPUs (Intel Xeon)"}, {"method": "rVV10", "program": "VASP 6.6.1", "values": {"formation energy": -0.62}, "magnetic_order": "none"}, {"method": "vdW-DF-cx", "program": "VASP 6.6.1", "values": {"formation energy": -0.635}, "magnetic_order": "none"}, {"method": "vdW-DF2", "program": "VASP 6.6.1", "values": {"formation energy": -0.62}, "magnetic_order": "none"}, {"method": "vdW-DF3-opt2", "program": "VASP 6.6.1", "values": {"formation energy": -0.642}, "magnetic_order": "none"}, {"method": "BEEF-vdW, with its ensemble's spread", "program": "VASP 6.6.1", "relaxed_again_from": "r²SCAN", "uncertainty_of_the_calculation": {"formation energy": 0.04}, "values": {"formation energy": -0.621}}], "meta-GGAs": [{"method": "LAK", "program": "VASP 6.6.1", "values": {"formation energy": -0.575}, "magnetic_order": "antiferromagnetic", "notes_on_the_results": {"notes": ["Its formation energy is from ferromagnetic fcc Ni (space group Fm-3m), ω-Ti (space group P6/mmm, ferrimagnetic in LAK, unlike the real metal; LAK puts this form 16 meV per atom lower than hcp Ti) and fcc Al (space group Fm-3m)."]}}, {"method": "MS2", "program": "VASP 6.6.1", "notes": ["In our tests on magnetic metals, MS2's runs in VASP on one structure settled in states up to 0.17 eV per atom apart."], "values": {"formation energy": -0.6}, "magnetic_order": "antiferromagnetic, undecided"}, {"method": "OFR2", "program": "VASP 6.6.1", "notes": ["In our tests this functional took one or more elements, which it isn't run on, to energies that seem too low by over 0.1 eV per atom. A compound could do the same."], "values": {"formation energy": -0.633}, "magnetic_order": "none"}, {"method": "revTPSS", "program": "VASP 6.6.1", "notes": ["In our tests this functional took one or more elements, which it isn't run on, to energies that seem too low by over 0.1 eV per atom. A compound could do the same."], "values": {"formation energy": -0.614}, "magnetic_order": "none"}, {"method": "r²SCAN", "program": "our DFT code", "values": {"formation energy": -0.636, "cohesive energy": 5.03}, "magnetic_order": "none", "vCPU_hours": 0.24, "longest_run": "Our DFT code, r²SCAN single point (8 atoms, 2,048 k-points, spin-polarised): 22 s on 4 vCPUs (AMD EPYC 9R45)", "notes_on_the_results": {"notes": ["Its formation energy is from ferromagnetic fcc Ni (space group Fm-3m), ω-Ti (space group P6/mmm, lower in r²SCAN than its usual form) and fcc Al (space group Fm-3m)."]}}, {"method": "r²SCAN", "program": "VASP 6.6.1", "values": {"formation energy": -0.636, "cohesive energy": 5.02}, "magnetic_order": "none", "notes_on_the_results": {"notes": ["Its formation energy is from ferromagnetic fcc Ni (space group Fm-3m), ω-Ti (space group P6/mmm, lower in r²SCAN than its usual form) and fcc Al (space group Fm-3m)."]}}, {"method": "r²SCAN", "program": "ABINIT 10.8.3", "values": {"formation energy": -0.634}, "magnetic_order": "none", "notes_on_the_results": {"notes": ["Its formation energy is from ferromagnetic fcc Ni (space group Fm-3m), ω-Ti (space group P6/mmm, lower in r²SCAN than its usual form) and fcc Al (space group Fm-3m)."]}}, {"method": "r²SCAN+D3", "program": "our DFT code", "values": {"formation energy": -0.649}, "magnetic_order": "none", "vCPU_hours": 0.32, "longest_run": "Our DFT code, r²SCAN+D3 single point (8 atoms, 432 k-points, spin-polarised, light settings): 22 s on 4 vCPUs (AMD EPYC)"}, {"method": "r²SCAN+D4", "program": "our DFT code", "values": {"formation energy": -0.637}, "magnetic_order": "none", "vCPU_hours": 0.35, "longest_run": "Our DFT code, r²SCAN+D4 single point (8 atoms, 432 k-points, spin-polarised, light settings): 28 s on 4 vCPUs (Intel Xeon)"}, {"method": "r²SCAN+rVV10", "program": "our DFT code", "values": {"formation energy": -0.632, "cohesive energy": 5.25}, "magnetic_order": "none", "vCPU_hours": 0.39, "longest_run": "Our DFT code, r²SCAN+rVV10 single point (8 atoms, 432 k-points, spin-polarised, light settings): 31 s on 4 vCPUs (Intel Xeon)", "notes_on_the_results": {"notes": ["Its formation energy is from ferromagnetic fcc Ni (space group Fm-3m), ω-Ti (space group P6/mmm, lower in r²SCAN+rVV10 than its usual form) and fcc Al (space group Fm-3m)."]}}, {"method": "r²SCAN-L", "program": "VASP 6.6.1", "notes": ["In our tests this functional took one or more elements, which it isn't run on, to energies that seem too low by over 0.1 eV per atom. A compound could do the same."], "values": {"formation energy": -0.615}, "magnetic_order": "none"}], "hybrid functionals": [{"method": "B3LYP", "program": "our DFT code", "values": {}, "magnetic_order": "ferromagnetic", "vCPU_hours": 2.1, "longest_run": "Our DFT code, B3LYP single point (4 atoms, 432 k-points, spin-polarised): 2.6 min on 16 vCPUs (AMD EPYC)"}, {"method": "HSE06", "program": "our DFT code", "values": {"formation energy": -0.625}, "magnetic_order": "ferromagnetic", "vCPU_hours": 1.5, "longest_run": "Our DFT code, HSE06 relaxation (4 atoms, 432 k-points, spin-polarised, 3 steps): 1.9 min on 16 vCPUs (AMD EPYC)", "notes_on_the_results": {"notes": ["Its formation energy is from fcc Ni (space group Fm-3m, antiferromagnetic in the lowest state that our search found in HSE06, unlike the real metal), ω-Ti (space group P6/mmm, ferrimagnetic in the lowest state that our search found in HSE06, unlike the real metal; HSE06 puts this form 38 meV per atom lower than hcp Ti) and fcc Al (space group Fm-3m)."]}}, {"method": "HSE06+D3", "program": "our DFT code", "values": {"formation energy": -0.684}, "magnetic_order": "ferromagnetic", "vCPU_hours": 2.6, "longest_run": "Our DFT code, HSE06+D3 relaxation (4 atoms, 432 k-points, spin-polarised, 5 steps): 5.1 min on 16 vCPUs (Intel Xeon)", "notes_on_the_results": {"notes": ["Its formation energy is from ferromagnetic fcc Ni (space group Fm-3m), ω-Ti (space group P6/mmm, ferrimagnetic in the lowest state that our search found in HSE06+D3, unlike the real metal; HSE06+D3 puts this form 37 meV per atom lower than hcp Ti) and fcc Al (space group Fm-3m)."]}}, {"method": "HSEsol", "program": "our DFT code", "values": {"formation energy": -0.664}, "magnetic_order": "ferromagnetic", "vCPU_hours": 2.4, "longest_run": "Our DFT code, HSEsol relaxation (4 atoms, 432 k-points, spin-polarised, 4 steps): 4.0 min on 16 vCPUs (Intel Xeon)", "notes_on_the_results": {"notes": ["Its formation energy is from ferromagnetic fcc Ni (space group Fm-3m), ω-Ti (space group P6/mmm, ferrimagnetic in the lowest state that our search found in HSEsol, unlike the real metal; HSEsol puts this form 27 meV per atom lower than hcp Ti) and fcc Al (space group Fm-3m)."]}}, {"method": "PBE0", "program": "our DFT code", "values": {}, "magnetic_order": "ferromagnetic", "vCPU_hours": 1.5, "longest_run": "Our DFT code, PBE0 single point (4 atoms, 432 k-points, spin-polarised): 1.8 min on 16 vCPUs (AMD EPYC)", "notes_on_the_results": {"notes": ["Its formation energy is from fcc Ni (space group Fm-3m, antiferromagnetic in the lowest state that our search found in PBE0, unlike the real metal), ω-Ti (space group P6/mmm; PBE0 puts this form 12 meV per atom lower than hcp Ti) and fcc Al (space group Fm-3m)."]}}, {"method": "r²SCAN0", "program": "our DFT code", "values": {}, "magnetic_order": "ferromagnetic", "vCPU_hours": 2.6, "longest_run": "Our DFT code, r²SCAN0 relaxation (4 atoms, 432 k-points, spin-polarised, 4 steps): 4.0 min on 16 vCPUs (Intel Xeon)", "notes_on_the_results": {"notes": ["Its formation energy is from fcc Ni (space group Fm-3m, antiferromagnetic in the lowest state that our search found in r²SCAN0, unlike the real metal), ω-Ti (space group P6/mmm; r²SCAN0 puts this form 25 meV per atom lower than hcp Ti) and fcc Al (space group Fm-3m)."]}}, {"method": "r²SCANh", "program": "our DFT code", "values": {}, "magnetic_order": "ferromagnetic", "vCPU_hours": 2.8, "longest_run": "Our DFT code, r²SCANh relaxation (4 atoms, 432 k-points, spin-polarised, 4 steps): 6.0 min on 16 vCPUs (Intel Xeon)"}], "the RPA": [{"method": "RPA", "program": "VASP 6.6.1", "structure_from": "r²SCAN", "qualified_as": {"formation energy": "from hcp Ti"}, "uncertainty_of_the_calculation": {"formation energy": 0.04, "cohesive energy": 0.34}, "notes": ["The RPA's orbitals, r²SCAN's and not PBEsol's, were chosen here partly because they matched measured energies and volumes slightly better, in tests that may have included this crystal."], "values": {"formation energy": -0.59, "cohesive energy": 4.67}}]}, "without_a_value": [{"methods": ["SCAN in VASP"], "why": "Our set-up doesn't run it."}, {"methods": ["PBE+U in our DFT code"], "why": "Our set-up doesn't run it: PBE+U's Hubbard U and elements' energies were fitted to oxides, and don't hold in an alloy."}, {"methods": ["AFQMC on cohesion, on r²SCAN in our DFT code"], "why": "Our set-up doesn't run it: This set-up of AFQMC has no energy for a free atom of Ni."}, {"methods": ["diffusion Monte Carlo on cohesion, on r²SCAN in our DFT code"], "why": "Our set-up doesn't run it: As it's set up here, diffusion Monte Carlo takes only an insulator without moments, and this crystal isn't one."}]}